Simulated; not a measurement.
{"formula": "RhPtAl2", "space_group": "P4/mmm", "property": "optical response and colour of a metal", "method": {"name": "r²SCAN", "program": "dft", "known_error": "In our tests on 21 metals, its reflectance near 633 nm missed the measured one by 4 percentage points in the median, but by 19 to 28 in copper, TiN and AuAl₂, and in an earlier test by 38 in VN."}, "notes": ["The spectrum is that of independent particles, without local fields or spin–orbit coupling. The free electrons' damping isn't calculated, but taken as 0.1 eV. The transitions between bands are smeared by 0.1 eV, and their lifetimes, which would smooth peaks and dips, are left out.", "A reflectance is a flat surface's at normal incidence, and the colour is that of its mirror reflection in daylight. They and ε are means over polarisations. The film is free-standing and has that mean ε, and the sunlight is AM1.5G. The sphere is far smaller than the wavelength, and a value for a range is a mean over photon energy.", "The lowest plasmon is taken as the first energy at which ε₁ rises through zero with an ε₂ under 2, or under 5 if that zero is sharp. The strongest peak of energy loss can lie far higher. Over 8 eV ε₁ often grazes zero, so the plasmon can be many eV wide, and another zero could have counted. Its energy hasn't been tested against measurement."], "values": {"unscreened_plasma_energy_of_free_electrons_eV": 6.51, "least_unscreened_plasma_energy_over_polarisations_eV": 4.47, "polarisation_of_plasmon_and_onset": "across c", "lowest_plasmon_eV": 19.92, "interband_onset_eV": null, "reflectance_percent": {"450 nm": 39, "550 nm": 46, "633 nm": 56, "650 nm": 58}, "permittivity_at_633_nm": {"ε1": -4.8, "ε2": 9.3}, "interband_ε2": {"0.5 eV": 33, "0.75 eV": 38, "1 eV": 19, "1.25 eV": 11, "1.5 eV": 10, "2 eV": 8.6, "3 eV": 9.3, "5 eV": 6.0}, "plasmonic_quality_−ε1/ε2_at_633_nm": 0.52, "colour_CIELAB": {"L*": 74, "a*": 6, "b*": 9, "C*": 11}, "sunlight_absorbed_by_an_opaque_piece_percent": 37, "daylight_through_a_10_nm_film_percent": 44, "width_of_hyperbolic_range_eV": 0.0, "absorption_of_a_small_sphere_in_water_um2_per_um3": {"400 to 700 nm": 24, "700 to 1350 nm": 5.8}, "mean_interband_ε2_from_800_to_2500_nm": 22}, "structure": {"cell": {"a": 3.095, "c": 5.77}, "sites": [["Pt", "1a", 0, 0, 0], ["Rh", "1b", 0, 0, 0.5], ["Al", "2h", 0.5, 0.5, 0.2562]], "relaxed_in": "r²SCAN", "starting_structure": "a guess, made by putting other elements into a structure that a learned potential had relaxed, and scaling its cell"}, "ground_state": {"method": "r²SCAN", "program": "dft", "energy_above_hull_meV_per_atom": 72, "magnetic_order": "none"}, "notes_on_the_results": {"notes": ["The free electrons' plasma energy is 6.51 eV (7.3 across c and 4.5 along c). The plasmon is given for light polarised across c, where the crystal conducts best. That polarisation's ε₁ first rises through zero at 3.58 eV, but with an ε₂ of 7.5 that is too damped to count as a plasmon. The lowest zero that is sharp, or has little loss, is the plasmon at 19.92 eV.", "For light polarised across c, the ε₂ of the transitions between bands is already over 1 at 0.3 eV, the lowest energy that is looked at, so no onset is given. A clear window, in which it stays under 1 just above the plasmon, is looked for only where the plasmon lies under 5 eV.", "At 633 nm, by axis, ε is −8.0 + 8.6i across c and 1.6 + 11i along c. Depending on the polarisation, it reflects 65% across c and 40% along c, a contrast of 24 points by the unrounded values.", "The absorption of a small sphere of it in water has no strong, clear peak between 0.5 and 5 eV, but rises to 52 μm² per μm³ by 5 eV. The sphere's plasmon needs ε₁ near −3.5 and a small ε₂.", "From 1.69 eV to 3.58 eV, ε₁ is negative for one polarisation and positive for another. But to count as hyperbolic it has to be larger in size than ε₂ in both, and no such range is 0.05 eV wide. Within that stretch it comes nearest at 2.34 eV, where ε is −2.9 + 8.0i across c and 3.3 + 9.1i along c."]}, "run_times": {"this_property": ["r²SCAN single point with independent-particle optics (4 atoms, 980 k-points, 245-point k-mesh for the optics, 50 bands, k·p interpolation between the k-points): 27 s on 4 vCPUs (AMD EPYC)."]}}